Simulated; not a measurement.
{"formula": "PuI2Br", "space_group": "Immm", "property": "band gap", "method": {"name": "HSE06, without phonons or spin–orbit coupling", "program": "dft", "known_error": "We have no test on such magnets, and in our tests on four magnetic dioxides of actinides HSE06 missed the measured gap by 0.3 eV on average."}, "notes": ["The least direct gap is taken within one spin.", "HSE06's band edges were sought on its k-mesh, at points where the ground state's bands lie at or near their edges, and where its own levels pointed to a narrower gap. So a place that symmetry doesn't fix is usually taken from those bands, and is only rough.", "Spin–orbit coupling, which is left out, splits a partly filled f shell, and may change this gap markedly.", "Coordinates of k are in the reciprocal axes of the conventional cell.", "The remaining notes are on the crystal's structure and ground state.", "A partly filled 5f shell has several states in r²SCAN, and a calculation can end in one that is up to 0.1 eV per atom above the lowest, with another gap and another ranking of the magnetic orders.", "r²SCAN puts the filled 5f levels of plutonium too high and the empty ones too low, so the real gap may be much wider than r²SCAN's, as it was by 1.5 to 2 eV in our tests of three dioxides.", "r²SCAN+rVV10 can choose the wrong magnetic order, or give one to a crystal that really has none."], "caution": "The crystal's structure or ground state is in some doubt; see the notes after the results.", "values": {"band_gap_eV": 2.38, "gap_type": "indirect", "valence_top_at": "Γ", "conduction_bottom_at": "near k = (0.33, 0.5, 0)", "least_direct_gap_eV": 2.89, "least_direct_gap_at": "Γ", "band_gap_with_spin_orbit_eV": null}, "structure": {"cell": {"a": 4.457, "b": 5.747, "c": 12.916}, "sites": [["Pu", "2a", 0, 0, 0], ["I", "4j", 0.5, 0, 0.166], ["Br", "2d", 0.5, 0, 0.5]], "relaxed_in": "r²SCAN+rVV10", "starting_structure": "a calculated one from the Alexandria database"}, "ground_state": {"method": "r²SCAN+rVV10", "program": "dft", "energy_above_hull_meV_per_atom": 51, "band_gap_eV": 0.76, "band_gap_with_spin_orbit_eV": 0.65, "magnetic_order": "ferromagnetic", "kind_of_order_is_decided_in_this_method": false}, "notes_on_the_results": {"notes": ["Both edges belong to the majority spin.", "HSE06 with spin–orbit coupling isn't set up here for magnets. The change that the coupling makes in r²SCAN+rVV10 would leave a gap of 2.27 eV, but what it does to this partly filled shell there needn't hold in HSE06.", "The remaining notes are on the crystal's structure and ground state.", "The crystal's relaxation moved far from the starting structure.", "The crystal's relaxation began in space group C2/m with 4 atoms in the primitive cell, and ended within 0.03 Å of the higher symmetry of space group Immm.", "The ground state's moments on plutonium are the spins alone, without the orbital moments that spin–orbit coupling brings. The real moments on plutonium, and their order, may be quite different, or they may vanish.", "The magnetic order is undecided, since the lowest states are too close to rank with confidence.", "The gap depends on the order: in r²SCAN+rVV10 and on the same k-points, another state, with opposed spins and no net moment, has a gap that is 0.05 eV wider."]}, "run_times": {"this_property": ["HSE06 single point with band energies, 2 runs (4 atoms, 48 k-points, bands at 3 k-points, spin-polarised): 96 s to 2.5 min each on 16 vCPUs (Intel Xeon).", "PBEsol+U single point, 2 runs (4 atoms, 16 k-points, spin-polarised): 6 to 9 s each on 4 vCPUs (Intel Xeon).", "PBEsol+U search for the lowest filling of the orbitals (4 atoms, 16 k-points, spin-polarised, light settings): 20 s on 4 vCPUs (Intel Xeon).", "Together these used 68 vCPU-minutes."]}}